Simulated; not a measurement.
{"formula": "Ca3Ga2As4", "space_group": "Pnnm", "property": "band gap", "method": {"name": "HSE06, without phonons or spin–orbit coupling, but for the values that name the coupling", "program": "dft"}, "notes": ["In our tests on 16 gaps under 4 eV, HSE06 with the coupling was 0.2 eV narrower than measured on average, and it can be 1 eV narrower in an ionic crystal."], "caution": "The crystal's structure or ground state is in some doubt; see the notes after the results.", "structure": {"cell": {"a": 6.591, "b": 15.734, "c": 4.156}, "sites": [["Ca", "2a", 0, 0, 0], ["Ca", "4g", 0.2853, 0.1966, 0], ["Ga", "4g", 0.1329, 0.4142, 0], ["As", "4g", 0.2432, 0.8343, 0], ["As", "4g", 0.2379, 0.5665, 0]], "relaxed_in": "r²SCAN", "starting_structure": "a calculated one from the Alexandria database"}, "values": {"band_gap_eV": 0.84, "gap_type": "direct", "valence_top_at": "Γ", "conduction_bottom_at": "Γ", "least_direct_gap_eV": 0.84, "band_gap_with_spin_orbit_eV": 0.77}, "ground_state": {"method": "r²SCAN", "program": "dft", "energy_above_hull_meV_per_atom": 0, "band_gap_eV": 0.59, "magnetic_order": "none"}, "notes_on_the_results": {"notes": ["The gap with spin–orbit coupling is HSE06's, less the 0.07 eV that the coupling takes from the gap in r²SCAN on this structure.", "The remaining notes are on the crystal's structure and ground state.", "Learned potentials relaxed some other structures of this formula and put them higher, and DFT didn't calculate them, so one may still be lower."], "on_the_method": {"known_error": "In our tests on 27 semiconductors to which it gave under 1 eV, HSE06 missed the measured gap by 0.2 eV on average."}}, "run_times": {"this_property": ["HSE06 single point with band energies (18 atoms, 32 k-points, bands at 4 k-points): 40 s on 32 vCPUs (AMD EPYC).", "r²SCAN+SOC single point with band energies (18 atoms, 32 k-points, with a search for the band edges over many further k-points): 33 s on 16 vCPUs (AMD EPYC).", "Together these used 30 vCPU-minutes.", "Of these, the runs added for a study of the band edges with spin–orbit coupling (methods run: r²SCAN+SOC) used 8.8 vCPU-minutes.", "A calculation may also rest on runs that weren't added for it."]}}